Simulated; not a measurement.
{"film": "amorphous In–Ga oxide (In:Ga = 1:5)", "defect": "one added H", "method": "Plane-wave PAW DFT in VASP 6.6.1, with the potentials In_d, Ga_d_GW, Zn, O and H, at 450 eV, in a periodic amorphous cell of about 72 metal atoms, made self-consistent at the one k-point (¼, ¼, ¼). Each run begins with a rough one in PBEsol, which in a charged cell gives a BRMIX warning, as it starts from neutral atoms. Every run is a single point at a structure that r²SCAN relaxed in our DFT code, in a cell that a learned potential had quenched. A defect's structure is a minimum from a search about one site. It needn't be the lowest there, nor its charge the stable one. The cell has one defect for about 100 O, and a uniform background cancels any charge. Its O are matched to the perfect film's by the least movement, which also names any vacant site, and a distance from the defect is from the nearest of that site and its H. r²SCAN and LAK are meta-GGAs, and HSE06 is a screened hybrid. A shift is a core electron's binding energy, as XPS sees it, less its element's mean in the perfect cell. An initial-state shift has no hole, and is that of the depth of r²SCAN's 1s level, for the metals too. A shift with the hole comes from the cost in total energy of taking an electron from one atom's O 1s, In 3d, Ga 2p or Zn 2p shell and out of the cell, while the valence electrons relax, without spin, and the atoms and the other core electrons are held. That cost less the 1s level's depth is set against its mean over eight O, or two atoms of that metal, drawn at random from the perfect cell, and the difference is added to the initial-state shift. A defect's cell is aligned with the perfect one on the levels of the half of the atoms that lie furthest from the defect. The atoms described are any hydroxyl's O, the nearest metal to any H on metal and, where electrons are trapped, the nearby metal or pair of metals whose spheres gain most s electrons in r²SCAN. Beside an H, those must also match the metals that hold the electrons in our DFT code. If that leaves no O or no metal, the most changed one is added, which is that within 4 Å whose 1s level the defect moves most, up or down. In, Ga and Zn count as bonded to O within 2.65, 2.35 and 2.5 Å, and to H within 2.45, 2.2 and 2.25, and H to O within 1.3.", "film's_making": "The film is modelled by 8 cubic, periodic and stoichiometric cells of 180 atoms, with no surface and no hydrogen of their own. A learned potential cooled each from a melt, at 10 K/ps from 1,900 to 700 K, at no pressure. r²SCAN relaxed the cells to zero pressure, though a cube keeps a shear stress of about 1 GPa, and aged them: it put a vacancy (neutral, and +2) or a proton at each O, or a hydride beside each metal atom, relaxed, undid that and relaxed again, and kept any form that was over 0.04 eV lower with no O–O or metal–metal bond. A wider search can still find lower ones. A sputtered or ALD film isn't made so, and its structure may differ.", "known_errors": "An initial-state shift can have the wrong sign beside a defect: in our first 450 or so defects, r²SCAN's hole added 0.4 to 1.0 eV at a hydroxyl, and took 0.3 to 1.0 eV from a metal with trapped electrons, 0.2 ± 0.1 from a hydride's metal and 0.1 ± 0.2 from an O beside a vacancy. Beside a charged defect that was alone, with no free carriers, the shifts would be roughly 0.2 eV higher for each positive charge and lower for each negative one, which can be 100% of them, and that isn't added. The few drawn atoms leave the zero of the shifts with a hole unsure by about 0.04 eV, or 8% of a shift of 0.5 eV. In five defects' cells, a cutoff of 600 eV or four k-points moved r²SCAN's shifts by at most 0.01 eV, or 2% of their mean size. Between gases, such shifts were within about 5% of those of PySCF with all electrons, though each metal had only two or three gases. No larger cell was tried, and no second code has repeated a film.", "lab_check": "Against hydroxyls' measured O 1s shifts in eight crystalline hydroxides and oxyhydroxides, r²SCAN's were 14% (0.16 eV) off on average, mostly too small, which passes our bar of 25%. LAK's and HSE06's were 12% off. In amorphous InGaZnO₄, ZnGa₂O₄ and ZnAl₂O₄, seven separations of O 1s from a metal's line, less the same in that metal's own oxide, were 92% (0.23 eV) off in r²SCAN, which misses that bar, though the sources themselves scatter by 0.1 to 0.3 eV. The shifts of metal–metal bonds in GaSe and InSe had the right sign and were 33% too small, but are too few for a test. No shift at a vacancy or a hydride was checked.", "series": "XPS shifts: added H atoms in amorphous In–Ga oxide (In:Ga = 1:5)", "cell": {"name": "cell 6, site 127", "atoms_with_no_defect": "In12 Ga60 O108", "side_Å": 13.13, "film's_density_g/cm³": 5.5}, "charge": "−1", "hydrogen_is": "a hydroxyl", "atoms_within_4_Å_of_the_defect_or_described_below,_by_their_numbers_in_this_cell,_xyz_in_Å": "H 180: 0.00 0.00 0.00; O 166: 0.16 0.61 -0.73; O 81: -1.87 -0.73 1.04; O 100: 1.00 -1.64 1.34; Ga 63: 1.95 1.14 -1.32; O 127: 2.50 0.71 0.49; Ga 53: -0.52 -0.02 -2.70; O 72: -0.72 -1.74 -2.01; Ga 13: 2.52 -1.24 0.40; Ga 26: -2.36 1.12 1.22; Ga 56: -1.84 2.24 -0.85; O 139: -2.11 0.84 -2.10; In 11: -2.35 -1.95 -0.63; Ga 42: 0.81 -0.69 2.94; O 159: 0.60 1.12 2.93; O 136: 1.03 0.95 -3.01; O 114: 2.53 -1.74 -1.34; In 7: 1.88 2.40 1.65; O 144: 1.84 3.00 -1.36; Ga 23: -2.19 -1.92 2.44; O 151: -0.57 -1.76 3.43; O 162: -0.77 3.54 -1.63; O 129: -2.23 1.17 3.09", "about_this_form": ["Its H is bonded as at charge +1, and metals nearby trap the two further electrons. Except in Ga-rich films with no In, such forms nearly always lie over their site's form at +1 in HSE06, even with the Fermi level at the conduction edge.", "The film doesn't go back once this defect is undone, so its changes include a lasting rearrangement."], "atoms": [{"line": "O 1s of atom 166", "is": "a hydroxyl's O", "neighbours_(and_how_many_O_each_metal_has)": "Ga at 1.95 Å (5 O), Ga at 2.18 Å (5 O); H at 0.965 Å", "from_the_defect_Å": 0.97, "in_the_perfect_film": "Ga at 1.83 Å (4 O), Ga at 1.84 Å (4 O), In at 2.19 Å (6 O)", "moved_from_there_Å": 1.97, "initial-state_shift_in_r²SCAN_eV": -0.16, "of_which_the_change_from_the_perfect_film_eV": -0.13, "shift_with_the_hole_eV": {"r²SCAN": 0.35, "LAK": 0.44, "HSE06": 0.31}}, {"line": "Ga 2p of atom 26", "is": "a metal with a share of the trapped electrons", "neighbours": "O at 1.87, 1.88 and 1.92 Å; nearest metal Ga at 2.41 Å", "from_the_defect_Å": 2.88, "in_the_perfect_film": "O at 1.83, 1.83, 1.84 and 1.85 Å; nearest metal Ga at 3.05 Å", "moved_from_there_Å": 0.45, "s_electrons_gained_in_r²SCAN": 0.1, "initial-state_shift_in_r²SCAN_eV": -0.16, "of_which_the_change_from_the_perfect_film_eV": 0.13, "shift_with_the_hole_eV": {"r²SCAN": -0.62, "LAK": -0.63, "HSE06": -0.66}}, {"line": "Ga 2p of atom 56", "is": "a metal with a share of the trapped electrons", "neighbours": "O at 1.86, 1.90 and 1.99 Å; nearest metal Ga at 2.41 Å", "from_the_defect_Å": 3.02, "in_the_perfect_film": "O at 1.84, 1.84, 1.85 and 1.88 Å; nearest metal Ga at 2.96 Å", "moved_from_there_Å": 0.28, "s_electrons_gained_in_r²SCAN": 0.1, "initial-state_shift_in_r²SCAN_eV": -0.1, "of_which_the_change_from_the_perfect_film_eV": -0.16, "shift_with_the_hole_eV": {"r²SCAN": -0.56, "LAK": -0.55, "HSE06": -0.63}}], "other_atoms_within_4_Å": {"columns": "the atom (and its neighbours), its distance from the defect in Å, its initial-state shift in r²SCAN, and the change in that from the perfect film, in eV", "rows": ["O 81 (InGa2) 2.26 0.21 0.05", "O 100 (Ga3) 2.35 0.98 0.31", "Ga 63 (5 O) 2.61 -0.17 -0.10", "O 127 (InGa3, was InGa2) 2.65 0.32 0.46", "Ga 53 (5 O, was 4 O) 2.75 -0.07 -0.27", "O 72 (InGa2) 2.75 -0.19 -0.40", "Ga 13 (4 O) 2.83 0.27 0.38", "O 139 (InGa2) 3.09 -0.15 -0.37", "In 11 (5 O) 3.12 0.23 -0.13", "Ga 42 (4 O) 3.13 0.41 0.27", "O 159 (InGa2) 3.20 0.67 0.30", "O 136 (InGa2) 3.32 -0.53 -0.51", "O 114 (Ga3) 3.35 0.28 0.31", "In 7 (6 O) 3.47 0.23 0.41", "O 144 (InGa2) 3.77 -0.43 -0.15", "Ga 23 (4 O, was 5 O) 3.80 0.47 0.00", "O 151 (InGa2) 3.89 0.37 0.17", "O 162 (InGa2) 3.97 -0.03 0.01", "O 129 (InGa2) 3.99 -0.05 -0.13"]}, "initial-state_shifts_in_r²SCAN_of_the_cell's_107_O_other_than_a_hydroxyl's": {"mean_change_from_the_perfect_film_of_the_12_within_4_Å_eV": 0.0, "greatest_eV": {"here": 0.98, "at_the_same_sites_in_the_perfect_film": 0.89}, "number_over_+0.8_eV": {"here": 2, "at_the_same_sites_in_the_perfect_film": 1}}, "rough_addition_to_the_shifts_beside_the_defect_if_it_were_alone,_with_no_background_or_free_carriers,_as_a_point_charge_in_the_film's_calculated_static_permittivity_eV": -0.22, "mean_seconds_for_one_hole_on_16_vCPUs,_with_the_last_two_starting_from_r²SCAN's_orbitals": {"the start in PBEsol": 261, "r²SCAN": 351, "LAK": 391, "HSE06": 2191}, "run_times": ["r²SCAN ground state, with core levels and field gradients, in VASP, 2 runs (180 to 181 atoms): 508 to 748 s each on 16 vCPUs (Intel Xeon).", "single points with a core hole in r²SCAN, then LAK, then HSE06, in VASP, 3 runs (181 atoms): 2,919 to 3,711 s each on 16 vCPUs (Intel Xeon).", "LAK ground state, with core levels and field gradients, in VASP (181 atoms): 893 s on 16 vCPUs (AMD EPYC).", "HSE06 ground state, with core levels and field gradients, in VASP (181 atoms): 2,895 s on 16 vCPUs (Intel Xeon)."]}